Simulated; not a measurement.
{"formula": "Y6PtP2Se3", "space_group": "C2/m", "property": "Bader charges", "method": {"name": "r²SCAN, with Bader's analysis of the density", "program": "our DFT code", "known_error": "In our tests on over 100 crystals, our DFT code's and VASP's mean charges of an element differed by 0.01 e in the median, and by about 0.3 e at most, in perchlorates, where our DFT code's match a calculation with all the electrons."}, "notes": ["A Bader charge is not an oxidation state: in a salt it's usually smaller, and in an alloy it also counts how the atoms share the space.", "Our own script averages the atoms' charges, and gives any maximum of the density on a bond between two like atoms of a non-metal or metalloid to those atoms.", "Electrons between the atoms, as in an electride, count as an atom's unless the density has a maximum there.", "The values leave out spin–orbit coupling."], "values": {"mean_charges_e": {"Y": 1.79, "Pt": -2.23, "P": -2.01, "Se": -1.5}, "mean_basin_volumes_Å3": {"Y": 15.5, "Pt": 34.6, "P": 30.8, "Se": 32.3}}, "structure": {"cell": {"a": 17.864, "b": 4.022, "c": 8.199, "beta": 103.8}, "sites": [["Y", "4i", 0.165, 0, 0.0953], ["Y", "4i", 0.1715, 0, 0.5717], ["Y", "4i", 0.4957, 0, 0.7613], ["Pt", "2a", 0, 0, 0], ["P", "4i", 0.3323, 0, 0.6646], ["Se", "2c", 0, 0, 0.5], ["Se", "4i", 0.3316, 0, 0.1688]], "relaxed_in": "r²SCAN", "starting_structure": "a calculated one from the Alexandria database"}, "ground_state": {"method": "r²SCAN", "program": "our DFT code", "energy_above_hull_meV_per_atom": 37, "magnetic_order": "none"}, "run_times": {"this_property": ["Our DFT code, r²SCAN single point with Bader charges (12 atoms, 288 k-points): 16 s on 16 vCPUs (AMD EPYC)."]}}